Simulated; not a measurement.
{"formula": "Cu3V1.5As0.5O8", "space_group": "P-1", "property": "random alloy", "of": {"alloy": "Cu3(V1-xAsx)2O8", "x": 0.25}, "method": {"name": "r²SCAN on a special quasirandom cell of 104 atoms, at 0 K and without the entropy of mixing; the gap is HSE06's without spin–orbit coupling, from that cell's highest filled level to its lowest empty one", "program": "The DFT code, and icet 4.0 for the arrangement", "known_error": "In our tests on nine magnetic oxides of copper, HSE06's gap was always wider than the measured one, by 1.4 eV on average."}, "notes": ["The gap is that of one small arrangement, whose outermost levels may lie on a few atoms, so it can differ in a larger cell.", "In our tests two codes' mixing energies differed by up to 1.3 meV per atom, which here would be 0.05 eV in the interaction parameter.", "Without a U, r²SCAN's gap in a compound with moments on an open d shell can be several times too narrow, or missing.", "r²SCAN can choose the wrong magnetic order for an end member, or give one to a crystal that really has none.", "The cell holds only 4 As atoms, so it is a rough stand-in for a random alloy.", "The distances are means over each shared site's 4 nearest atoms."], "structure": {"cell": {"a": 5.07, "b": 5.44, "c": 6.458, "alpha": 69.92, "beta": 87.56, "gamma": 68.7}, "sites": [["Cu", "1a", 0, 0, 0], ["Cu", "2i", 0.2625, 0.189, 0.3294], [{"V": 0.75, "As": 0.25}, "2i", 0.3651, 0.3435, 0.7843], ["O", "2i", 0.1387, 0.6687, 0.6481], ["O", "2i", 0.2246, 0.2019, 0.0299], ["O", "2i", 0.3118, 0.6477, 0.1659], ["O", "2i", 0.3796, 0.1348, 0.6265]], "relaxed_in": "r²SCAN", "starting_structure": "one between the relaxed Cu3V2O8 and Cu3(AsO4)2, both begun in the structure of Cu3V2O8, which is a measured one from the Crystallography Open Database"}, "values": {"band_gap_eV": 3.35, "mixing_energy_meV_per_atom": 0.9, "interaction_parameter_eV_per_shared_site": 0.033, "formation_energy_eV_per_atom": -1.55, "net_spin_moment_μB_per_atom": 0.0, "mean_sizes_of_spin_moments_in_atomic_spheres_μB": {"Cu": 0.66, "O": 0.05}, "density_g_per_cm3": 4.63, "volume_Å3_per_atom": 11.93, "volume_above_vegards_law_percent": 0.0, "mean_nearest_neighbour_distances_Å": {"V–O": 1.72, "As–O": 1.7}}, "ground_state": {"method": "r²SCAN", "program": "dft", "energy_above_hull_meV_per_atom": 6}, "notes_on_the_results": {"notes": ["Among measured and predicted phases the hull is of Cu2V2O7 (C2/c), Cu3(AsO4)2 (P-1) and CuO (C2/c), and lies 5 meV per atom below the end members in this structure, from which the mixing energy is taken.", "The cell's spins were started in the antiferromagnetic order that was found for Cu3V2O8. No other start was tried, so a lower state may exist, and a real alloy's spins may be disordered. The mixing energy is taken from each end member's own lowest state, which for Cu3(AsO4)2 is antiferromagnetic.", "The structure is the supercell's average, in Cu3V2O8's symmetry, and the atoms lie up to 0.08 Å from its sites. A learned potential took the relaxation's first steps, and DFT finished it.", "The formation energy is relative to fcc Cu, black As (not its usual form), bcc V and O₂ molecules."]}, "run_times": {"this_property": ["r²SCAN single point, 5 runs (13 atoms): from 12 s (120 k-points, light settings) to 38 s (60 k-points, spin-polarised) on 4 vCPUs, summing to 2.4 min.", "r²SCAN single point, 24 runs (spin-polarised): from 6 s (13 atoms, 120 k-points, light settings) to 19 s (26 atoms, 72 k-points, light settings) on 16 vCPUs (AMD EPYC), summing to 5.2 min.", "r²SCAN relaxation, 2 runs (spin-polarised): 24 s (26 atoms, 32 k-points, 6 steps) and 29 s (13 atoms, 120 k-points, 8 steps) on 16 vCPUs (Intel Xeon).", "r²SCAN relaxation (13 atoms, 120 k-points, spin-polarised, 2 steps): 3 s on one H100 GPU.", "r²SCAN relaxation (13 atoms, 60 k-points, spin-polarised, 7 steps): 38 s on 4 vCPUs (Intel Xeon 6975P-C).", "r²SCAN single point with band energies, 3 runs (26 atoms, 140 k-points, spin-polarised): from 31 s (bands at 38 k-points) to 44 s (bands at 129 k-points) on 16 vCPUs (AMD EPYC), summing to 1.8 min.", "The learned potential PET-MAD, first guess at the structure, which DFT may not use (13 atoms): 13 s on 4 vCPUs (AMD EPYC).", "r²SCAN single point, 3 runs (13 atoms): from 14 s (120 k-points, light settings) to 19 s (75 k-points, spin-polarised) on 4 vCPUs (AMD EPYC), summing to 50 s.", "r²SCAN single point, 34 runs (spin-polarised): from 9 s (13 atoms, 120 k-points, light settings) to 6.1 min (104 atoms, 36 k-points) on 16 vCPUs (AMD EPYC), summing to 14 min.", "r²SCAN relaxation, 8 runs (spin-polarised): from 10 s (13 atoms, 75 k-points, 2 steps) to 2.6 min (104 atoms, 8 k-points, 7 steps) on 16 vCPUs (AMD EPYC), summing to 4.7 min.", "r²SCAN single point with band energies, 4 runs (spin-polarised): from 35 s (26 atoms, 140 k-points, bands at 53 k-points) to 12 min (104 atoms, 36 k-points, bands at 54 k-points) on 16 vCPUs (AMD EPYC), summing to 22 min.", "The learned potential PET-OMat, relaxations of the shaken end members, with the choice of their supercell (104 atoms): 80 s on 4 vCPUs (Intel Xeon).", "icet and the learned potential PET-OMat, search for a special quasirandom structure, and its relaxation to start DFT from (104 atoms): 92 s on 4 vCPUs (Intel Xeon).", "HSE06 single point with band energies (104 atoms, 8 k-points, bands at 2 k-points, spin-polarised): 8.3 min on 32 vCPUs (AMD EPYC).", "Together these used 18 vCPU-hours and 3 s of an H100.", "Its runs, timed or not, include those on its pure end members."]}}